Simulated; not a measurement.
{"formula": "AgRhSe2", "space_group": "R-3m", "property": "Bader charges", "method": {"name": "r²SCAN, with Bader's analysis of the density", "program": "our DFT code", "known_error": "In our tests on over 100 crystals, our DFT code's and VASP's mean charges of an element differed by 0.01 e in the median, and by about 0.3 e at most, in perchlorates, where our DFT code's match a calculation with all the electrons."}, "notes": ["A Bader charge is not an oxidation state: in a salt it's usually smaller, and in an alloy it also counts how the atoms share the space.", "Our own script averages the atoms' charges, and gives any maximum of the density on a bond between two like atoms of a non-metal or metalloid to those atoms.", "The remaining notes are on the crystal's structure and ground state.", "r²SCAN puts Cu's and Ag's filled d levels too high, so such a compound's gap is typically 0.6 to 1.1 eV too narrow, and can close."], "values": {"mean_charges_e": {"Ag": 0.24, "Rh": 0.38, "Se": -0.31}, "mean_basin_volumes_Å3": {"Ag": 27.7, "Rh": 15.4, "Se": 23.1}}, "structure": {"cell": {"a": 3.705, "c": 22.538}, "sites": [["Ag", "3a", 0, 0, 0], ["Rh", "3b", 0, 0, 0.5], ["Se", "6c", 0, 0, 0.1105]], "relaxed_in": "r²SCAN", "starting_structure": "a calculated one from the Alexandria database"}, "ground_state": {"method": "r²SCAN", "program": "our DFT code", "energy_above_hull_meV_per_atom": 30, "magnetic_order": "none"}, "run_times": {"this_property": ["Our DFT code, r²SCAN single point with Bader charges (4 atoms, 400 k-points): 8 s on 4 vCPUs (AMD EPYC)."]}}